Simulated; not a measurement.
{"formula": "Sc6C2PS3", "space_group": "C2/m", "property": "Bader charges", "method": {"name": "r²SCAN, with Bader's analysis of the density", "program": "our DFT code", "known_error": "In our tests on over 100 crystals, our DFT code's and VASP's mean charges of an element differed by 0.01 e in the median, and by about 0.3 e at most, in perchlorates, where our DFT code's match a calculation with all the electrons."}, "notes": ["A Bader charge is not an oxidation state: in a salt it's usually smaller, and in an alloy it also counts how the atoms share the space.", "Our own script averages the atoms' charges, and gives any maximum of the density on a bond between two like atoms of a non-metal or metalloid to those atoms.", "Electrons between the atoms, as in an electride, count as an atom's unless the density has a maximum there."], "values": {"mean_charges_e": {"Sc": 1.74, "C": -2.19, "P": -1.79, "S": -1.43}, "mean_basin_volumes_Å3": {"Sc": 10.1, "C": 18.8, "P": 24.9, "S": 24.2}}, "structure": {"cell": {"a": 6.156, "b": 10.652, "c": 6.308, "beta": 109.08}, "sites": [["Sc", "4i", 0.2865, 0, 0.785], ["Sc", "8j", 0.2482, 0.3205, 0.7833], ["C", "4g", 0, 0.333, 0], ["P", "2a", 0, 0, 0], ["S", "2d", 0, 0.5, 0.5], ["S", "4h", 0, 0.1616, 0.5]], "relaxed_in": "r²SCAN", "starting_structure": "a calculated one from the Alexandria database"}, "ground_state": {"method": "r²SCAN", "program": "our DFT code", "energy_above_hull_meV_per_atom": 16, "magnetic_order": "none"}, "run_times": {"this_property": ["Our DFT code, r²SCAN single point with Bader charges (12 atoms, 8×8×8 k-mesh): 13 s on 16 vCPUs (AMD EPYC)."]}}